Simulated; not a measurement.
{"formula": "Sc2Ir3Al", "space_group": "P6_3/mmc", "property": "electric field gradients and quadrupole couplings", "method": {"name": "r²SCAN", "program": "dft", "known_error": "These runs use's own PAW data, which differ from the ground state's."}, "notes": ["The gradients are for atoms at rest. Vzz is the tensor's principal value of largest size. A coupling is the size of eQVzz/h, for the isotope's tabulated quadrupole moment Q (Stone, IAEA, INDC(NDS)-0833, 2021).", "Spin–orbit coupling is left out, which can move the gradients at and beside Ir. In our tests it moved some heavy elements' by next to nothing, and Bi's in Bi₂Se₃ by over half."], "caution": "Some of these results are doubtful; see the notes after them.", "structure": {"cell": {"a": 5.419, "c": 7.676}, "sites": [["Sc", "4f", "1/3", "2/3", 0.0599], ["Ir", "6h", 0.8291, 0.6582, 0.25], ["Al", "2a", 0, 0, 0]], "relaxed_in": "r²SCAN", "starting_structure": "a calculated one from the Open Quantum Materials Database"}, "values": {"sites": {"Sc": {"Vzz_1e21_V_per_m2": 0.94, "asymmetry": 0.0, "isotope": "45Sc", "quadrupole_coupling_size_MHz": 5.0, "highest_NQR_line_MHz": 1.07}, "Ir": {"Vzz_1e21_V_per_m2": -31.9, "asymmetry": 0.89, "Vzz_axis": "at right angles to c", "isotope": "191Ir", "quadrupole_coupling_size_MHz": 629, "highest_NQR_line_MHz": 354}, "Al": {"Vzz_1e21_V_per_m2": -3.0, "asymmetry": 0.0, "isotope": "27Al", "quadrupole_coupling_size_MHz": 10.6, "highest_NQR_line_MHz": 3.19}}}, "ground_state": {"method": "r²SCAN", "program": "dft", "energy_above_hull_meV_per_atom": 84, "magnetic_order": "none"}, "notes_on_the_results": {"notes": ["By Löwdin's projections in the DFT code, Ir's d orbitals hold 8.11 electrons, and dxy + dx²−y² − (dxz + dyz)/2 − dz² is +0.19, with z along the axis of Vzz. These counts move charge from anions to cations, so they compare only between sites with like neighbours, and to about 0.03 electron. A positive imbalance makes Vzz more positive, but uneven p orbitals, which aren't counted, often outweigh it.", "The gradient at Ir is less sure than the known error says.", "At Sc and Al, a coarser mesh of k-points may change the gradient by up to a quarter, or by 0.04 × 10²¹ V/m² where it is small.", "Where the asymmetry is near 1, Vzz's sign and axis say little.", "The remaining notes are on the crystal's structure and ground state.", "Another structure of this formula, one from Alexandria in space group Cmmm, lies 55 meV per atom below the crystal."]}, "run_times": {"this_property": ["r²SCAN single point with electric field gradients (12 atoms, 1,296 k-points): 74 s on 4 vCPUs (Intel Xeon).", "r²SCAN single point with electric field gradients on a coarser k-mesh as a check (12 atoms, 567 k-points): 16 s on 4 vCPUs (Intel Xeon).", "r²SCAN single point (12 atoms, 567 k-points): 26 s on 4 vCPUs (Intel Xeon).", "Together these used 7.7 vCPU-minutes."]}}